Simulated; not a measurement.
{"material": "amorphous SiO₂/largely crystalline HfO₂ with an oxide layer of 75% Tc and 25% Be", "family": "dipole layers between amorphous silica and largely crystalline hafnia", "design": {"dopant": "Be", "codopant": "Tc", "share": 75}, "added_cations_1e14_per_cm2": {"Be": 1.81, "Tc": 5.44}, "method": "Learned potentials made this structure. NEP89 quenched the two films, and PET-MAD relaxed them, and then, with every mass set to 25 u, melted the middle of the stack at 5000 K, held it at 3200 K for 4.5 ps, cooled it to 1400 K in 9 ps and then to 100 K, and relaxed it. r²SCAN at 500 eV (PAW, Γ point, dipole correction) then relaxed it for up to 12 steps, towards 0.12 eV/Å. Atoms tagged 0 stayed where the potentials put them, and those tagged 2 moved as one body. The undoped stacks' and crystalline oxides' values were calculated beforehand in the DFT code, with the same PAW files. A threshold shift is the vacuum step of a blank, which is the same stack with a layer of HfO₂, less this stack's. In trials with Tc alone, no chain of bonds joined the silica to the hafnia in 8 of 11 cells. The shift of such a cell is that of two separate faces with the oxide between them, and not of a bonded gate stack.", "check_against_measurements": {"summary": "This method missed its check against measured shifts twice. At first, against the stack with no layer, only three of La, Al, Y, Mg and Sc had the right sign, where four were asked. The blank was brought in after that, and Ti, Ta, Sr and three lanthanides were tried, the last with Y standing in for them in the melt. Differences between layers were then 0.32 V off (root mean square), where 0.25 was allowed and predicting no change gives 0.44. Against the blank, ten of the 11 shifts were too negative, and two of the three measured as positive weren't reproduced. The most negative shift was about twice the largest reported for it, and for the four new elements with negative measured shifts, differences were no better than predicting none. So the check supports a large change's direction, and not its size. Most measured doses are unknown, and two values are inferred from abstracts. The other elements, and the gap, thickness and energy, are unchecked.", "properties": {"threshold shift": {"bar": "missed, with differences between layers 0.32 V off, where 0.25 was allowed and predicting no change gives 0.44, and two of three measured positive shifts not reproduced", "least_change_taken_as_resolved": "0.75 V"}}}, "limits": "There is no silicon channel, gate metal or fixed charge, and the layer was put at the interface by hand. The potentials have no explicit long-range electrostatics. PET-MAD's energies favour large dipoles more than r²SCAN's do, so it probably exaggerates differences between layers. The slab's free faces can set its gap. The melt's height is fixed by an assumed volume for each oxide, which the added thickness mostly repeats.", "zero_of_the_shifts": "The blank only adds HfO₂ to HfO₂, which should shift nothing, yet its vacuum step lies 0.26 ± 0.05 V from that of the stack with no layer, for an unknown cause. So the zero of these shifts is unsure by about that much, and those from the blank were mostly more negative than the measured ones.", "failed": "Only 87 of the 128 cells gave a value, which is too few for a fair mean. Left out: 39 because the gap was under 0.2 eV; 1 because two atoms came too close in each of three melts; 1 because an atom of the melt reached an outer face.", "run_times": ["melt and quench of 2 cells with the learned potential PET-MAD, 64 runs (175 atoms): 2,237 to 7,540 s each on 4 vCPUs (AMD EPYC, Intel Xeon).", "r²SCAN relaxation, 126 runs (175 atoms): 213 to 1,659 s each on 16 vCPUs (AMD EPYC, Intel Xeon).", "HSE06 single point, 3 runs (175 atoms): 982 to 1,616 s each on 16 vCPUs (AMD EPYC, Intel Xeon)."]}